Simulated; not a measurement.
{"formula": "BaInMoF6", "space_group": "P-3", "property": "magnetic ordering temperature, exchange couplings and magnons", "method": {"name": "r²SCAN+U (U = 2.7 eV on Mo) fit to collinear orders' energies, with a classical Monte Carlo", "program": "The DFT code and UppASD 6.0.2", "known_error": "On oxides and fluorides with a U it was mostly too low, and came within a quarter of the measured ordering temperature for 7 of 9 in our first test but only 1 of 11 in a second, where it gave 0.1 to 2 times the measured one, and it was far too high for a ferromagnetic iodide."}, "notes": ["These values belong to the calculated collinear order, which may well not be the real one, and another order would have others.", "The couplings are from the energies of collinear orders, with the relaxed crystal held. 12 runs were made, in cells of up to 72 atoms. The k-meshes have 8 to 32 points.", "The magnons are from linear spin-wave theory without anisotropy.", "The Curie–Weiss temperature is much rougher than an ordering temperature, and can have the wrong sign where couplings compete.", "A coupling's neighbours are the number of such pairs that an atom of its first site has, on average.", "With the same couplings, quantum spins S would have mean-field and Curie–Weiss temperatures (S + 1)/S times as large as these classical ones.", "With a U the couplings and magnons may still be too strong. Classical spins order too low, which can hide that in the temperature.", "The remaining notes are on the crystal's structure and ground state.", "The gap in r²SCAN+U may be too narrow, but a U on Mo or W can also open a gap in a crystal that is really a metal.", "r²SCAN+U can choose the wrong magnetic order, or give one to a crystal that really has none."], "caution": "Some of these results are doubtful; see the notes after them.", "structure": {"cell": {"a": 6.639, "c": 8.344}, "sites": [["Ba", "2d", "1/3", "2/3", 0.1918], ["In", "1a", 0, 0, 0], ["In", "1b", 0, 0, 0.5], ["Mo", "2d", "1/3", "2/3", 0.749], ["F", "6g", 0.0422, 0.3982, 0.6405], ["F", "6g", 0.0895, 0.6812, 0.8955]], "relaxed_in": "r²SCAN+U (U = 2.7 eV on Mo)", "starting_structure": "a calculated one from the Alexandria database"}, "values": {"neel_temperature_K": 0.92, "mean_field_temperature_K": 1.1, "curie_weiss_temperature_K": -0.28, "model_keeps_the_order": true, "magnon_bandwidth_meV": 0.23, "fastest_magnon_speed_km_per_s": 0.091, "slowest_magnon_speed_km_per_s": 0.08, "mean_spins_with_what_they_induce_μB": {"Mo": 3.0}, "chief_couplings": [{"pair": "Mo–Mo", "distance_Å": 5.65, "neighbours": 3, "spins": "opposed", "J_meV": -0.03}, {"pair": "Mo–Mo", "distance_Å": 5.68, "neighbours": 3, "spins": "opposed", "J_meV": -0.02}, {"pair": "Mo–Mo", "distance_Å": 6.64, "neighbours": 6, "spins": "parallel", "J_meV": 0.02}, {"pair": "Mo–Mo", "distance_Å": 8.72, "neighbours": 3, "spins": "opposed", "J_meV": 0.01}, {"pair": "Mo–Mo", "distance_Å": 8.74, "neighbours": 3, "spins": "opposed", "J_meV": -0.02}]}, "ground_state": {"method": "r²SCAN+U", "program": "dft", "energy_above_hull_meV_per_atom": 111, "magnetic_order": "antiferromagnetic", "kind_of_order_is_decided_in_this_method": false}, "notes_on_the_results": {"notes": ["Some of its fitted couplings may be false, so none of these values can be relied on.", "They are fitted to E = −Σ J e·e over pairs of unit vectors, so a positive J favours parallel spins. There are 6 couplings, out to 8.7 Å, which take in those of longer bonds. Of the couplings, 1 is too small to tell from none, and taken as none. The fit misses the energies by 0.00 meV per spin, where those energies span 0.20 meV per spin.", "All of one atom's couplings add up to: Mo +0.30 meV. In such a sum each counts as positive where it favours this order. In the model, parallel spins lie 0.18 meV per spin above this order, with the structure held.", "In the model this order is stable against every small turn, so no spiral, canting or other order lies lower.", "The fit has strong couplings of opposite signs at about 8.7 Å. They may stand in for a longer bond that it lacks, in which case its ordering temperature and magnons may be far off.", "The remaining notes are on the crystal's structure and ground state.", "The crystal's relaxation began in space group P-31c with 18 atoms in the primitive cell, and didn't keep that symmetry.", "The lowest calculated mixture of competing phases rests on the fitted energy of Mo, with which that metal's compounds are usually off by 0.1 eV for each of its atoms, and seldom by over 0.3. Alloys and other metal-rich compounds of Mo are left out in r²SCAN+U, and one of them might lower the mixture.", "The magnetic order is undecided, since the lowest states are too close to rank with confidence.", "The gap depends on the order: in r²SCAN+U and on the same k-points, another state, with a net moment of 3.0 μB per formula unit, has a gap that is 0.16 eV narrower."]}, "run_times": {"this_property": ["r²SCAN+U single point, 12 runs (spin-polarised): from 12 s (36 atoms, 32 k-points) to 45 s (72 atoms, 8 k-points) on 16 vCPUs (AMD EPYC), summing to 5.1 min.", "UppASD, classical Heisenberg Monte Carlo temperature scan with the model's ground state and spin waves (4 spins and 36 couplings per cell, supercells of some thousands of spins): 23 s on 16 vCPUs (AMD EPYC).", "Together these used 88 vCPU-minutes."]}}